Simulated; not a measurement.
{"material": "P4/mmm PdHg(110) on Pnma Ir₂Si(001)", "family": "joints between two conductors", "design": {"substrate": "Ir2Si", "film": "PdHg", "fit": 1}, "method": "One abrupt interface between two stoichiometric slabs in vacuum, at 0 K, with the film strained to the substrate. Indices are on the axes of each space group's standard setting. Each crystal was relaxed beforehand in r²SCAN+rVV10 in VASP. The learned potential PET-MAD ranked its faces and endings, and with D3 chose the arrangement, and but for magnetic metals and some other magnets set the film's thinning and inner displacements and each slab's far face, which DFT holds as they are. r²SCAN+rVV10 in our DFT code (PAW, 480 eV, dipole correction) relaxed up to 6 Å on each side of the interface, and the same atoms of each slab alone, for up to three pairs of endings. The values are those of the pair with the highest work of separation less the cost of its two cuts, which is the potential's less what the bare slabs gain in DFT.", "check_against_measurements": {"summary": "The works were compared with published values for 30 pairs. The 6 pairs of solid elements, whose values rest on estimated surface energies, were 0.27 J/m² off (root mean square), but the 24 of a metal on a carbide, nitride or boride, mostly measured as liquid drops and then raised by 28% (the median by which the solid metals' calculated surface energies exceed their liquids' measured surface tensions), were 1.3 J/m² too high on average, and their differences hardly beat predicting none (1.15 against 1.26 J/m²). The work functions of 41 faces, nearly all of elements, were 0.31 eV off, and 0.11 eV too low on average. Works between other compounds, and the distance, are unchecked. About a fifth of the library was added after this comparison: most of its magnets, ordered alloys and semimetals, every crystal of over 24 atoms, and those with Pr, Nd or a noble gas.", "properties": {"work of separation": {"bar": "missed, with an error in a change of 1.18 J/m², against a bar of 0.45 and 1.44 for predicting no change", "least_change_taken_as_resolved": "1.45 J/m²"}, "contact potential": {"bar": "missed, with an error in a change of 0.41 eV, against a bar of 0.30 and 0.82 for predicting no change", "least_change_taken_as_resolved": "0.45 eV"}}}, "warnings": ["Nothing tests how far the two crystals would react in time, or whether this interface could be grown. Other faces, endings or oxygen contents can give very different values."], "substrate": {"formula": "Ir2Si", "space_group": "Pnma", "lattice_lengths_A": [5.265, 3.976, 7.646], "face": "(001)", "cells_in_the_ending": 1, "outer_planes_before_relaxing": "IrSi, Ir at 1.0 Å, Ir at 1.7 Å, IrSi at 2.6 Å", "on_the_relaxed_bare_face": "each element's outermost atom lies at a depth of 0.0 Å for Ir and 0.1 Å for Si", "bare_work_function_eV": 5.11}, "film": {"formula": "PdHg", "space_group": "P4/mmm", "lattice_lengths_A": [3.03, 3.03, 3.791], "face": "(110)", "cells_in_the_ending": 1, "outer_planes_before_relaxing": "PdHg, PdHg at 2.1 Å", "on_the_relaxed_bare_face": "each element's outermost atom lies at a depth of 0.0 Å for Hg and 0.3 Å for Pd", "note": "The lattice lengths are the unstrained crystal's, and the bare levels the strained film's.", "bare_work_function_eV": 4.64}, "fit": "5 cells of PdHg(110) on 4 of Ir₂Si(001), with [001] along [010], in 83.7 Å² and 156 atoms; the film is strained by +4.9% and −1.7% in the plane and −1.9% along its normal", "values": {"work_of_separation_J_per_m2": 2.66, "shortest_distance_across_A": 2.35, "contact_potential_eV": -0.47}, "standard_errors": {}, "definitions": {"work_of_separation_J_per_m2": "The energy to part the interface into two relaxed slabs, with the film still strained.", "shortest_distance_across_A": "The shortest distance between an atom of the substrate and one of the film.", "contact_potential_eV": "The film's work function less the substrate's, on the bare faces that join."}, "search": ["the learned potential PET-MAD, with D3's dispersion, relaxed 32 placings, and has a work of separation of 2.72 J/m² for this one", "Ir₂Si ends, before relaxing and in one cell of its face, in IrSi, Ir at 1.0 Å, Ir at 1.7 Å, IrSi at 2.6 Å", "PdHg ends, before relaxing and in one cell of its face, in PdHg, PdHg at 2.1 Å", "PdHg's (110) is (100) on the fcc-like axes that are often used for it"], "other_endings": [], "bonding": "shortest distance across 2.35 Å (Pd–Si, the film's atom first); contacts within 1.17 times their covalent radii and 0.7 Å of both atoms' shortest: Pd–Si 4.8 per nm² at 2.35–2.48 Å, Pd–Ir 6.0 per nm² at 2.60–3.00 Å, Hg–Ir 11.9 per nm² at 2.75–3.07 Å", "structure": {"cell_A": [[3.976, 0.0, 0.0], [0.0, 21.059, 0.0], [0.0, 0.0, 40.32]], "symbols": "Ir Si Ir Ir Si Ir Ir Si Ir Ir Si Ir Ir Si Ir Ir Si Ir Ir Si Ir Ir Si Ir Ir Si Ir Ir Si Ir Ir Si Ir Ir Si Ir Ir Si Ir Ir Si Ir Ir Si Ir Ir Si Ir Ir Si Ir Ir Si Ir Ir Si Ir Ir Si Ir Ir Si Ir Ir Si Ir Ir Si Ir Ir Si Ir Ir Si Ir Ir Si Ir Ir Si Ir Ir Si Ir Ir Si Ir Ir Si Ir Ir Si Ir Ir Si Ir Pd Hg Pd Hg Pd Hg Pd Hg Pd Hg Pd Hg Pd Hg Pd Hg Pd Hg Pd Hg Pd Hg Pd Hg Pd Hg Pd Hg Pd Hg Pd Hg Pd Hg Pd Hg Pd Hg Pd Hg Pd Hg Pd Hg Pd Hg Pd Hg Pd Hg Pd Hg Pd Hg Pd Hg Pd Hg Pd Hg", "substrate_atoms": 96, "positions_from_the_learned_potential_A": [[1.0, 1.65, 6.89], [1.0, 4.06, 7.04], [2.99, 0.07, 7.65], [2.98, 2.78, 8.38], [0.99, 1.56, 9.23], [1.0, 4.4, 9.46], [2.98, 0.85, 10.5], [2.98, 3.7, 10.73], [1.0, 2.5, 11.52], [0.99, 5.14, 12.24], [2.98, 1.08, 13.0], [2.98, 3.48, 13.21], [0.99, 1.79, 14.33], [0.99, 4.18, 14.54], [2.98, 0.12, 15.3], [2.98, 2.77, 16.02], [0.99, 1.58, 16.81], [0.99, 4.42, 17.01], [2.98, 0.87, 18.07], [2.98, 3.69, 18.32], [0.99, 2.49, 19.15], [0.99, 5.16, 19.82], [2.98, 1.2, 20.49], [2.98, 3.59, 20.76], [1.0, 6.91, 6.89], [1.0, 9.32, 7.04], [2.99, 5.34, 7.65], [2.98, 8.05, 8.38], [0.99, 6.83, 9.23], [1.0, 9.66, 9.46], [2.98, 6.11, 10.5], [2.98, 8.96, 10.73], [1.0, 7.76, 11.52], [0.99, 10.4, 12.24], [2.98, 6.35, 13.0], [2.98, 8.74, 13.21], [0.99, 7.05, 14.33], [0.99, 9.45, 14.54], [2.98, 5.39, 15.3], [2.98, 8.04, 16.03], [0.99, 6.84, 16.82], [0.99, 9.69, 17.02], [2.98, 6.11, 18.06], [2.98, 8.95, 18.34], [0.99, 7.73, 19.14], [0.99, 10.41, 19.91], [2.98, 6.35, 20.48], [2.98, 8.7, 20.74], [1.0, 12.18, 6.89], [1.0, 14.59, 7.04], [2.99, 10.6, 7.65], [2.98, 13.31, 8.38], [0.99, 12.09, 9.23], [1.0, 14.92, 9.46], [2.98, 11.38, 10.5], [2.98, 14.23, 10.73], [1.0, 13.03, 11.52], [0.99, 15.67, 12.24], [2.98, 11.61, 13.0], [2.98, 14.01, 13.21], [0.99, 12.32, 14.33], [0.99, 14.71, 14.54], [2.98, 10.65, 15.3], [2.98, 13.29, 16.04], [0.99, 12.1, 16.84], [0.99, 14.96, 17.04], [2.98, 11.37, 18.12], [2.98, 14.23, 18.32], [0.99, 13.01, 19.17], [1.0, 15.73, 19.97], [2.98, 11.61, 20.54], [2.98, 14.0, 20.73], [1.0, 17.44, 6.89], [1.0, 19.85, 7.04], [2.99, 15.87, 7.65], [2.98, 18.58, 8.38], [0.99, 17.36, 9.23], [1.0, 20.19, 9.46], [2.98, 16.64, 10.5], [2.98, 19.49, 10.73], [1.0, 18.29, 11.52], [0.99, 20.93, 12.24], [2.98, 16.88, 13.0], [2.98, 19.27, 13.21], [0.99, 17.58, 14.33], [0.99, 19.98, 14.54], [2.98, 15.92, 15.3], [2.98, 18.54, 16.04], [0.99, 17.36, 16.85], [0.99, 20.22, 17.03], [2.98, 16.66, 18.15], [2.98, 19.47, 18.29], [0.99, 18.3, 19.21], [0.99, 21.01, 19.83], [2.99, 17.06, 20.56], [2.98, 19.52, 20.7], [2.98, 16.29, 33.06], [1.0, 18.4, 33.43], [2.99, 18.4, 31.13], [1.0, 16.29, 31.13], [2.99, 16.29, 29.04], [1.0, 18.4, 29.04], [2.99, 18.46, 26.97], [1.0, 16.35, 27.03], [2.98, 16.32, 25.06], [0.99, 18.37, 24.85], [2.98, 18.01, 22.86], [0.99, 16.08, 22.71], [2.98, 12.08, 33.06], [1.0, 14.18, 33.43], [2.99, 14.18, 31.13], [1.0, 12.08, 31.13], [2.99, 12.08, 29.04], [1.0, 14.18, 29.04], [2.99, 14.17, 27.07], [1.0, 11.99, 27.01], [2.98, 12.05, 25.0], [0.99, 14.17, 25.12], [2.98, 14.22, 23.29], [0.99, 12.45, 22.49], [2.98, 7.87, 33.06], [1.0, 9.97, 33.43], [2.99, 9.97, 31.13], [1.0, 7.87, 31.13], [2.99, 7.87, 29.04], [1.0, 9.97, 29.04], [2.99, 9.9, 26.92], [1.0, 7.87, 26.88], [2.98, 7.94, 24.71], [1.0, 10.05, 24.72], [2.98, 10.49, 22.7], [0.99, 8.03, 22.57], [2.98, 3.66, 33.06], [1.0, 5.76, 33.43], [2.99, 5.76, 31.13], [1.0, 3.65, 31.13], [2.99, 3.65, 29.04], [1.0, 5.76, 29.04], [2.99, 5.78, 26.9], [1.0, 3.67, 26.9], [2.98, 3.65, 24.79], [0.99, 5.81, 24.77], [2.98, 5.78, 22.76], [0.99, 3.61, 22.67], [2.98, 20.5, 33.06], [1.0, 1.55, 33.43], [2.99, 1.55, 31.13], [1.0, 20.5, 31.13], [2.99, 20.5, 29.04], [1.0, 1.55, 29.04], [2.98, 1.56, 26.93], [1.0, 20.52, 26.93], [2.98, 20.44, 24.79], [0.99, 1.5, 24.82], [2.98, 1.42, 22.82], [0.99, 20.31, 22.61]], "relaxed_positions_A": [[1.0, 1.65, 6.89], [1.0, 4.06, 7.04], [2.99, 0.07, 7.65], [2.98, 2.78, 8.38], [0.99, 1.56, 9.23], [1.0, 4.4, 9.46], [2.98, 0.85, 10.5], [2.98, 3.7, 10.73], [1.0, 2.5, 11.52], [0.99, 5.14, 12.24], [2.98, 1.08, 13.0], [2.98, 3.48, 13.21], [0.99, 1.79, 14.33], [0.99, 4.18, 14.54], [2.98, 0.12, 15.3], [2.98, 2.77, 16.04], [0.99, 1.56, 16.82], [0.99, 4.41, 17.02], [2.98, 0.86, 18.09], [2.98, 3.74, 18.37], [0.99, 2.54, 19.15], [0.99, 5.2, 19.85], [2.98, 1.25, 20.5], [2.98, 3.6, 20.8], [1.0, 6.91, 6.89], [1.0, 9.32, 7.04], [2.99, 5.34, 7.65], [2.98, 8.05, 8.38], [0.99, 6.83, 9.23], [1.0, 9.66, 9.46], [2.98, 6.11, 10.5], [2.98, 8.96, 10.73], [1.0, 7.76, 11.52], [0.99, 10.4, 12.24], [2.98, 6.35, 13.0], [2.98, 8.74, 13.21], [0.99, 7.05, 14.33], [0.99, 9.45, 14.54], [2.98, 5.39, 15.3], [2.98, 8.03, 16.03], [0.99, 6.83, 16.81], [0.99, 9.68, 17.02], [2.98, 6.13, 18.07], [2.98, 8.99, 18.36], [0.99, 7.77, 19.13], [0.99, 10.44, 19.92], [2.98, 6.38, 20.51], [2.98, 8.71, 20.75], [1.0, 12.18, 6.89], [1.0, 14.59, 7.04], [2.99, 10.6, 7.65], [2.98, 13.31, 8.38], [0.99, 12.09, 9.23], [1.0, 14.92, 9.46], [2.98, 11.38, 10.5], [2.98, 14.23, 10.73], [1.0, 13.03, 11.52], [0.99, 15.67, 12.24], [2.98, 11.61, 13.0], [2.98, 14.01, 13.21], [0.99, 12.32, 14.33], [0.99, 14.71, 14.54], [2.98, 10.65, 15.3], [2.98, 13.29, 16.04], [0.99, 12.09, 16.83], [0.99, 14.95, 17.03], [2.98, 11.39, 18.1], [2.98, 14.26, 18.35], [0.99, 13.04, 19.15], [0.99, 15.74, 20.0], [2.98, 11.61, 20.54], [2.98, 13.96, 20.73], [1.0, 17.44, 6.89], [1.0, 19.85, 7.04], [2.99, 15.87, 7.65], [2.98, 18.58, 8.38], [0.99, 17.36, 9.23], [1.0, 20.19, 9.46], [2.98, 16.64, 10.5], [2.98, 19.49, 10.73], [1.0, 18.29, 11.52], [0.99, 20.93, 12.24], [2.98, 16.88, 13.0], [2.98, 19.27, 13.21], [0.99, 17.58, 14.33], [0.99, 19.98, 14.54], [2.98, 15.92, 15.3], [2.98, 18.55, 16.04], [0.99, 17.35, 16.85], [0.99, 20.2, 17.03], [2.98, 16.66, 18.13], [2.98, 19.48, 18.3], [0.99, 18.32, 19.19], [0.99, 21.05, 19.88], [2.98, 17.1, 20.54], [2.98, 19.52, 20.7], [2.98, 16.28, 33.09], [0.99, 18.38, 33.46], [2.98, 18.38, 31.15], [0.99, 16.28, 31.15], [2.98, 16.28, 29.07], [0.99, 18.38, 29.07], [2.98, 18.45, 27.0], [0.99, 16.34, 27.05], [2.98, 16.33, 25.08], [0.99, 18.35, 24.84], [2.98, 17.99, 22.86], [0.99, 16.04, 22.74], [2.98, 12.07, 33.09], [0.99, 14.17, 33.46], [2.98, 14.17, 31.15], [0.99, 12.06, 31.15], [2.98, 12.06, 29.07], [0.99, 14.17, 29.07], [2.98, 14.16, 27.08], [0.99, 11.98, 27.03], [2.98, 12.02, 25.04], [0.99, 14.16, 25.14], [2.98, 14.2, 23.32], [0.99, 12.46, 22.52], [2.98, 7.85, 33.09], [0.99, 9.96, 33.46], [2.98, 9.96, 31.15], [0.99, 7.85, 31.15], [2.98, 7.85, 29.07], [0.99, 9.96, 29.07], [2.98, 9.88, 26.94], [0.99, 7.85, 26.89], [2.98, 7.9, 24.75], [0.99, 10.02, 24.72], [2.98, 10.51, 22.71], [0.99, 8.0, 22.58], [2.98, 3.64, 33.09], [0.99, 5.75, 33.46], [2.98, 5.75, 31.15], [0.99, 3.64, 31.15], [2.98, 3.64, 29.07], [0.99, 5.75, 29.07], [2.98, 5.75, 26.93], [0.99, 3.65, 26.91], [2.98, 3.61, 24.84], [0.99, 5.8, 24.77], [2.98, 5.74, 22.77], [0.99, 3.58, 22.69], [2.98, 20.49, 33.09], [0.99, 1.54, 33.46], [2.98, 1.53, 31.15], [0.99, 20.49, 31.15], [2.98, 20.49, 29.07], [0.99, 1.53, 29.07], [2.98, 1.54, 26.96], [0.99, 20.5, 26.94], [2.98, 20.43, 24.81], [0.99, 1.48, 24.83], [2.98, 1.4, 22.84], [0.99, 20.28, 22.62]], "largest_force_eV_per_A": 0.051}, "run_times": ["structure search with the learned potential PET-MAD and D3 (156 atoms): 151 s on 16 vCPUs (Intel Xeon).", "r²SCAN+rVV10 relaxation of a slab in our DFT code, 3 runs (60 to 156 atoms): 216 to 1,758 s each on 16 vCPUs (Intel Xeon).", "r²SCAN+rVV10 single point of a slab in our DFT code (156 atoms): 228 s on 60 vCPUs (AMD EPYC).", "r²SCAN+rVV10 single point of a slab in our DFT code, 2 runs (60 to 96 atoms): 102 to 115 s each on 16 vCPUs (Intel Xeon)."]}